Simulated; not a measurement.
{"fragment": "PH", "formula": "PH", "face": "CoSi₂(110)", "about": "Part of a network of reactions for the thermal atomic layer deposition of CoSi2 on itself. The slab was cut from the crystal at rev-vdW-DF2's lattice (a = 5.349 Å), and is 7.6 Å thick, with its lowest 60% of atoms held and Co and Si outermost. In rev-vdW-DF2 its surface energy is 16% above that of the lowest face that was tried, (111), at chemical potentials midway between those of the film's equilibria with its two neighbouring solids. In rev-vdW-DF2's tests of this slab with Cl, CO and an adatom, a finer k-mesh than the energies' moved an energy of adsorption by up to 0.03 eV (1.8%), a wider cell (where the site was the same) by 0.02 eV (1.3%), and more held layers by 0.03 eV (1.8%), where the percentages are of those energies' mean size.", "method": "Plane-wave PAW DFT. rev-vdW-DF2 made the structures and vibrations, from starts that learned potentials proposed, and r²SCAN+rVV10, optB88-vdW and RPBE are single points on those structures. optB88-vdW is close kin to rev-vdW-DF2, so their agreement shows little, and RPBE has no dispersion, so it binds large fragments too weakly. A star marks what is adsorbed. Each fragment is alone in its cell on a clean face, where a film that grows is crowded and rough. Energies are electronic, with no zero-point energy unless they say so. The slab is Co30Si60, with its lowest 54 atoms held, in a cell of 1.21 nm² by 22.5 Å, with a dipole correction. Its k-mesh is 2×2 shifted for structures and 3×3 shifted for energies, which are extrapolated from a Gaussian smearing of 0.2 eV. Each energy had a search for lower electronic states. rev-vdW-DF2's also tested for a magnet, and the other methods have spin only where it found one. Free molecules and solids were relaxed in rev-vdW-DF2 too, in cells and meshes of their own, and each method has one cutoff for them and the slab. Atoms count as bonded within 1.22 times the sum of their covalent radii plus 0.1 Å, and hollows of different stacking aren't told apart. Wavenumbers are with the slab held still, so by the reduced mass the stretch of a bond to one of its atoms is too low, by up to about half where that atom is much the lighter.", "search": "The learned potential PET-MAD relaxed 32 starts, which were made by docking it at random sites. It then tried 16 changes to the lowest. Another learned potential relaxed 48 more starts. DFT relaxed 4 of the proposed structures.", "known_errors": ["Against 9 binding energies of H, O and small molecules on Ru, Rh and Ir, derived from measurements, the mean absolute error was 0.33 eV (29% of the mean size) in rev-vdW-DF2, 0.49 (43%) in r²SCAN+rVV10, 0.33 (29%) in optB88-vdW and 0.29 (25%) in RPBE. In rev-vdW-DF2, all of them were too strong. RPBE's error is mostly that of NH₃ and two alkanes, which it binds too weakly or not at all. In rev-vdW-DF2, 7 differences between them of over 0.2 eV (0.61 on average) were 25% off, and 100% had the right sign. So rev-vdW-DF2 missed our pass mark (0.2 eV and 25%, with differences under 50% off and 85% right in sign). Trends between faces are barely tested. No measured case had a halogen, a precursor or a large ligand, or was on Mo or a compound.", "A random 75 early fragments were searched again, about three times as hard and from another seed. In rev-vdW-DF2 that found a state over 0.1 eV lower (3% of a mean formation energy) in 6 of them, by at most 0.8 eV. The larger ones among them had had about 50 to 65 starts on PET-MAD, where later ones have 112."], "first_starts_that_became_something_else_on_PET-MAD": {"H* + P*": 2}, "formation_energy_eV": {"reaction": "PH3(g) → PH* + H2(g)", "rev-vdW-DF2": -0.93, "r²SCAN+rVV10": -1.07, "optB88-vdW": -0.86, "RPBE": -0.51, "range": "0.56 eV, 66% of their mean size (0.21 eV without RPBE)", "signs": "agree"}, "in_rev-vdW-DF2": {"bonded": "P to 1 Co and 2 Si", "bonds_to_the_slab_Å": {"P1–Co(s)": [2.34], "P1–Si(s)": [2.39, 2.39]}, "own_bonds_Å": {"P1–H2": 1.44}, "bader_charge_e": -0.53, "bader_charges_e": {"P1": -0.13, "H2": -0.4}, "work_function_eV": {"clean": 5.09, "with_it": 4.95}, "d_band_centre_of_the_bonded_atoms_when_clean_eV": -1.17, "largest_move_of_a_slab_atom_Å": 0.12, "wavenumbers_cm-1": "142 174 236 406 595 2258", "poses_and_their_eV_above_it_on_the_structures_mesh": [["P to 1 Co and 2 Si", 0.0], ["P to 1 Co and 1 Si", 0.02], ["P to 2 Si", 0.19], ["P to 2 Co and 2 Si", 0.41]], "structure_Å": "P1 0.00 0.00 1.44; H2 0.86 0.31 2.55; Co(s) 1.70 0.60 -0.05; Si(s) 1.04 -1.65 0.05; Si(s) -0.23 1.94 0.06"}, "run_times": ["a search for a fragment's poses with the learned potential PET-MAD (92 atoms): 330 s on 16 vCPUs (Intel Xeon).", "relaxations with a learned potential, and not DFT (92 atoms): 2 s on one shared H100.", "rev-vdW-DF2 relaxation of a slab, 5 runs (90 to 92 atoms): 25 to 216 s each on 16 vCPUs (AMD EPYC, Intel Xeon).", "rev-vdW-DF2 single point on a slab, with a search for lower electronic states, 4 runs (90 to 92 atoms): 28 to 680 s each on 16 vCPUs (AMD EPYC, Intel Xeon).", "r²SCAN+rVV10 single point on a slab, with a search for lower electronic states, 2 runs (90 to 92 atoms): 234 to 242 s each on 16 vCPUs (Intel Xeon).", "optB88-vdW single point on a slab, with a search for lower electronic states, 2 runs (90 to 92 atoms): 46 to 54 s each on 16 vCPUs (AMD EPYC, Intel Xeon).", "RPBE single point on a slab, with a search for lower electronic states, 2 runs (90 to 92 atoms): 24 to 50 s each on 16 vCPUs (AMD EPYC, Intel Xeon).", "rev-vdW-DF2 force constants of an adsorbate by finite differences in the DFT code (92 atoms): 192 s on 16 vCPUs (AMD EPYC)."]}